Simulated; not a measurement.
{"formula": "BaSrPd4Si2", "space_group": "P-6m2", "property": "relaxed structure and formation energy", "method": {"name": "r²SCAN", "program": "dft", "known_error": "On alloys and other crystals with few anions or none in our tests, it missed measured formation enthalpies by 0.05 eV per atom and volumes by 1.5% on average. Its competing phases and elements may have used any of our builds. Put on one zero, their energies agreed within 0.13 meV per atom in nine of ten, but about one magnetic run in fifty ended in another state."}, "notes": ["A learned potential took the relaxation's first steps, and DFT finished it. No distortion of lower symmetry was looked for, except any that an order of spins or orbitals brings, so the crystal may be unstable against one.", "The hull is built from a list of measured and predicted phases of these elements, in the same method. Most of those were relaxed by a learned potential and then loosely by DFT, which in a few left the potential's cell as it was.", "In our tests the cohesive energies of 22 transition metals missed by 0.4 eV per atom on average, and a compound carries its elements' errors in proportion.", "The states at the Fermi level are averaged over about 0.1 eV.", "A label such as Pd1 counts that element's sites, in the structure's order.", "Our list of phases has no other structure of this formula, so none was compared."], "structure": {"cell": {"a": 4.28, "c": 11.028}, "sites": [["Ba", "1a", 0, 0, 0], ["Sr", "1d", "1/3", "2/3", 0.5], ["Pd", "2g", 0, 0, 0.3052], ["Pd", "2h", "1/3", "2/3", 0.211], ["Si", "2i", "2/3", "1/3", 0.2586]], "relaxed_in": "r²SCAN", "before_relaxation": {"source": "a calculated one from the Open Quantum Materials Database", "space_group": "P-6m2", "cell": {"a": 4.289, "c": 10.975}, "sites": [["Ba", "1a", 0, 0, 0], ["Sr", "1d", "1/3", "2/3", 0.5], ["Pd", "2g", 0, 0, 0.3083], ["Pd", "2h", "1/3", "2/3", 0.2091], ["Si", "2i", "2/3", "1/3", 0.2585]]}}, "values": {"formation_energy_eV_per_atom": -0.719, "energy_above_hull_meV_per_atom": 66, "cohesive_energy_eV_per_atom": 4.42, "band_gap_eV": 0.0, "states_at_fermi_level_per_eV_per_atom": 0.49, "unenhanced_sommerfeld_coefficient_mJ_per_K2_per_mol_of_atoms": 1.16, "density_g_per_cm3": 6.71, "volume_Å3_per_atom": 21.87, "magnetic_order": "none", "dimensions_of_bonding": 3, "is_polar": false, "nearest_neighbours_Å": {"Pd–Si": 2.52, "Sr–Pd": 3.19, "Ba–Pd": 3.37}, "neighbours": {"Ba": "8 Pd (2 at 3.37 and 6 at 3.39 Å), 6 Si at 3.77 Å and 6 Ba at 4.28 Å", "Sr": "8 Pd (2 at 3.19 and 6 at 3.27 Å) and 6 Si at 3.63 Å", "Pd1": "3 Si at 2.52 Å, 3 Pd at 2.68 Å, 3 Sr at 3.27 Å and 1 Ba at 3.37 Å", "Pd2": "3 Si at 2.53 Å, 3 Pd at 2.68 Å, 1 Sr at 3.19 Å and 3 Ba at 3.39 Å", "Si": "6 Pd (3 at 2.52 and 3 at 2.53 Å), 3 Sr at 3.63 Å and 3 Ba at 3.77 Å"}, "lowest_mixture_of_other_formulas": [{"formula": "SrPd3Si", "space_group": "P4mm", "share_of_atoms": 0.625, "formation_energy_eV_per_atom": -0.775, "structure_is_by_analogy": true}, {"formula": "BaPdSi", "space_group": "P2_13", "share_of_atoms": 0.375, "formation_energy_eV_per_atom": -0.803, "structure_is_from": "the Materials Project"}], "energy_above_that_mixture_meV_per_atom": 66}, "notes_on_the_results": {"notes": ["The formation energy is relative to bcc Ba, fcc Sr (ferromagnetic in r²SCAN, unlike the real metal; the moments lower that metal by about 8 meV per Sr atom), fcc Pd (ferromagnetic in r²SCAN, unlike the real metal; the moments lower that metal by about 10 meV per Pd atom) and diamond Si.", "No lower state came from starting with parallel or opposed spins."]}, "run_times": {"relaxation_and_ground_state": ["The learned potential PET-MAD, first guess at the structure, which DFT may not use (8 atoms): 14 s on 4 vCPUs (AMD EPYC).", "r²SCAN single point, 10 runs: from 11 s (8 atoms, 256 k-points, light settings) to 30 s (16 atoms, 128 k-points, spin-polarised, light settings) on 4 vCPUs (AMD EPYC), summing to 3.3 min.", "r²SCAN single point (16 atoms, 128 k-points, spin-polarised, light settings): 19 s on 16 vCPUs (AMD EPYC).", "r²SCAN relaxation (8 atoms, 324 k-points, 5 steps): 24 s on 4 vCPUs (AMD EPYC).", "r²SCAN relaxation (8 atoms, 720 k-points, 4 steps): 13 s on 16 vCPUs (AMD EPYC).", "r²SCAN single point with band energies (8 atoms, 324 k-points, bands at 120 k-points): 41 s on 4 vCPUs (AMD EPYC).", "Together these used 27 vCPU-minutes."]}}